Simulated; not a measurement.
{"formula": "Na2MnNpCl8", "space_group": "P2/m", "property": "orbital make-up of the electronic states", "method": {"name": "r²SCAN+U (U = 1.7 eV on Mn and 1 eV on Np), with Löwdin's projections of the states", "program": "dft", "known_error": "We haven't tested it with a U on an f shell, and without a U another choice of orbitals often changes a share by 10 to 60% of itself, and typically moves a centre by 0.1 eV, or by 0.3 for an early metal's d and 0.7 for a metal's p."}, "notes": ["The DFT code projects the states on free atoms' orbitals, made orthogonal by Löwdin's method, and our own script averages over energy, so counts and shares are approximate.", "A shell's centre is the mean energy of the middle 80% of its filled states, over all its element's atoms, and its marks are the means around their 10% and 90% points. Its count includes its share of the bonds, so a formally empty shell has one too.", "Energies are from the valence-band top, and states are counted down to −12 eV, or −17 for Np 6d and Cl 3p. A shell may have gaps between its marks, so its centre is a mean and needn't be a level. Weight in a distant band can pull a mark far out, and the centre too.", "The U lowers the filled states of the shell that it acts on and raises the empty ones, so these figures depend on its size.", "In reality the 5f states of Np are much changed by spin–orbit coupling and by correlation, which are left out, so their figures are only a rough guide.", "The shares of the highest filled and the lowest empty state are means over any states that are degenerate with them. Those within 0.3 eV can differ, since a flatter band nearby can outweigh that state.", "The rest of the states lies in shells that aren't named, such as most elements' outer s, or in no orbital, as between the atoms. Most metals' empty p shells aren't projected on, so their neighbours' counts and shares take in part of that weight.", "The d shell of Np is wide enough to take in part of the neighbours' states, so its weight in the filled states can be too high.", "The remaining notes are on the crystal's structure and ground state.", "The ground state's moments on neptunium are the spins alone, without the orbital moments that spin–orbit coupling brings. The real moments on neptunium, and their order, may be quite different, or they may vanish.", "In our tests on five chlorides and bromides, the gap in r²SCAN with a U was up to 1.5 eV too narrow.", "r²SCAN+U can choose the wrong magnetic order, or give one to a crystal that really has none."], "caution": "The crystal's structure or ground state is in some doubt; see the notes after the results.", "structure": {"cell": {"a": 6.194, "b": 8.04, "c": 6.459, "beta": 93.93}, "sites": [["Na", "2i", 0, 0.2323, 0], ["Mn", "1g", 0.5, 0, 0.5], ["Np", "1h", 0.5, 0.5, 0.5], ["Cl", "2m", 0.2528, 0, 0.1985], ["Cl", "2n", 0.2376, 0.5, 0.1689], ["Cl", "4o", 0.2786, 0.2556, 0.6565]], "relaxed_in": "r²SCAN+U (U = 1.7 eV on Mn and 1 eV on Np)", "starting_structure": "a calculated one from the Alexandria database"}, "values": {"filled_shells": {"Mn 3d": {"electrons_per_atom": 5.2, "centre_eV": -2.96, "lower_mark_eV": -4.0, "upper_mark_eV": -0.8}, "Np 6d": {"electrons_per_atom": 2.1, "centre_eV": null, "lower_mark_eV": null, "upper_mark_eV": -2.5}, "Np 5f": {"electrons_per_atom": 3.8, "centre_eV": -1.72, "lower_mark_eV": -2.6, "upper_mark_eV": -0.9}, "Cl 3p": {"electrons_per_atom": 5.5, "centre_eV": -2.28, "lower_mark_eV": -3.7, "upper_mark_eV": -1.0}}, "shares_within_0.3_eV_of_the_valence_band_top_percent": {"Cl 3p": 58, "Mn 3d": 32, "Np 5f": 4, "Np 6d": 2, "the rest": 4}, "shares_within_0.3_eV_of_the_conduction_band_bottom_percent": {"Np 5f": 85, "Cl 3p": 14, "the rest": 2}, "shares_of_the_highest_filled_state_percent": {"Cl 3p": 61, "Mn 3d": 30, "Np 5f": 5, "the rest": 3}, "shares_of_the_lowest_empty_state_percent": {"Np 5f": 87, "Cl 3p": 10, "the rest": 3}, "other_spins_edge_below_the_valence_band_top_eV": 0.83, "other_spins_edge_above_the_conduction_band_bottom_eV": 0.75, "top_and_bottom_have_opposite_spins": false}, "ground_state": {"method": "r²SCAN+U", "program": "dft", "energy_above_hull_meV_per_atom": 37, "magnetic_order": "ferromagnetic", "kind_of_order_is_decided_in_this_method": false}, "notes_on_the_results": {"notes": ["Part of Np 6d lies far down, among the s bands, which pull its lower mark down to −14.8 eV, and can pull its centre too, which comes out at −5.43 eV, so neither is given as a value.", "The remaining notes are on the crystal's structure and ground state.", "The magnetic order is undecided, since the lowest states are too close to rank with confidence.", "The gap depends on the order: in r²SCAN+U and on the same k-points, another state, with opposed spins and no net moment, has a gap that is 0.12 eV wider.", "The electrons with a U may settle in several states, and this is the lowest that a search found in this cell."]}, "run_times": {"this_property": ["r²SCAN+U single point with density of states (12 atoms, 48 k-points, 567-point k-mesh for the density of states, spin-polarised): 65 s on 16 vCPUs (Intel Xeon)."]}}